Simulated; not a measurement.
{"material": "amorphous SiO₂/largely crystalline HfO₂ with an oxide layer of 75% Po and 25% Ta", "family": "dipole layers between amorphous silica and largely crystalline hafnia", "design": {"dopant": "Po", "codopant": "Ta", "share": 25}, "added_cations_1e14_per_cm2": {"Po": 5.44, "Ta": 1.81}, "method": "Learned potentials made this structure. NEP89 quenched the two films, and PET-MAD relaxed them, and then, with every mass set to 25 u, melted the middle of the stack at 5000 K, held it at 3200 K for 4.5 ps, cooled it to 1400 K in 9 ps and then to 100 K, and relaxed it. r²SCAN at 500 eV (PAW, Γ point, dipole correction) then relaxed it for up to 12 steps, towards 0.12 eV/Å. Atoms tagged 0 stayed where the potentials put them, and those tagged 2 moved as one body. The undoped stacks' and crystalline oxides' values were calculated beforehand in the DFT code, with the same PAW files. A threshold shift is the vacuum step of a blank, which is the same stack with a layer of HfO₂, less this stack's.", "check_against_measurements": "This method missed its check: for six elements, differences between mean shifts were 0.32 V off, where 0.25 was allowed and predicting no change gives 0.44. That supports a large change's direction, and not its size. The other quantities are unchecked. No measured shift was compared for Po.", "limits": "There is no silicon channel, gate metal or fixed charge, and the layer was put at the interface by hand. The potentials have no explicit long-range electrostatics. PET-MAD's energies favour large dipoles more than r²SCAN's do, so it probably exaggerates differences between layers. The slab's free faces can set its gap. The melt's height is fixed by an assumed volume for each oxide, which the added thickness mostly repeats.", "note": "This is one small glass. Its step scatters from glass to glass by 0.6 to 1.2 V, depending on the layer, so only the mean of many is a prediction. A state's shares are as the DFT code divides it among the atoms, and another division would give other shares.", "zero_of_the_shifts": "The blank only adds HfO₂ to HfO₂, which should shift nothing, yet its vacuum step lies 0.26 ± 0.05 V from that of the stack with no layer, for an unknown cause. So the zero of these shifts is unsure by about that much, and those from the blank were mostly more negative than the measured ones.", "threshold_shift_of_all_cells_V": {"mean": -0.857, "standard_error": 0.063, "cells": 126, "mean_from_the_stack_with_no_layer": -0.587}, "r2SCAN": {"vacuum_step_hafnia_less_silica_eV": -1.044, "slab_gap_eV": 2.7, "highest_filled_state_shares": {"O": 0.9, "Si": 0.0, "Hf": 0.03, "Po": 0.06, "Ta": 0.01}, "lowest_empty_state_shares": {"O": 0.45, "Si": 0.03, "Hf": 0.0, "Po": 0.52, "Ta": 0.0}, "threshold_shift_V": -0.813, "largest_force_left_eV_per_angstrom": 0.152, "dopants": {"Po": {"effective_coordination_number": 3.72, "oxygen_bond_angstrom": 2.079, "share_of_its_oxygens_on_Si": 0.48, "share_of_its_oxygens_on_Hf": 0.48}, "Ta": {"effective_coordination_number": 5.98, "oxygen_bond_angstrom": 2.012, "share_of_its_oxygens_on_Si": 0.0, "share_of_its_oxygens_on_Hf": 0.92}}, "Si_O_Si_bridges": 42, "oxygens_on_one_Si": 12, "O_O_bonds": 0}, "structure_from_the_learned_potentials": {"cell_angstrom": [10.5, 10.5, 30.0], "elements": "O O Si O Si O O O O O Si Si O O O O O O O Si O O Si O O O O O Si O O O O Si O Si O Si O O Si O O O Si O O O Si O Si Si Si Si Si O O O O O O O O O Si Si Si Si O Si O Si Hf O O O Hf Hf O O O O O O Hf Hf O O O O O O O O O O O O O O O Hf Hf O O Hf Hf O O Hf Hf O O O Hf O O Hf Hf Hf O Hf O O O O O Hf O O Hf Hf O Hf O O O O Hf Hf O O Hf Hf O O Po O Po Po O O Po Po Ta O O O O O O Ta O Po O O O O O", "tags": "0001001101111000001110110011010100000101011001001011111111001111100000001122122121212221211112212222221121111222212211221121211222112111121211121111111111111111111111111", "positions_angstrom": [[3.497, 2.172, 6.479], [4.709, 10.22, 8.806], [0.591, 2.062, 8.841], [7.422, 2.586, 9.383], [2.102, 1.363, 6.489], [1.678, 7.81, 5.381], [0.721, 2.241, 10.419], [3.33, 3.307, 11.503], [9.574, 1.588, 8.497], [8.422, 0.829, 10.893], [6.901, 3.99, 9.898], [0.31, 5.778, 12.034], [8.709, 2.657, 15.232], [1.025, 2.388, 5.824], [9.637, 4.157, 6.572], [4.038, 8.484, 6.033], [7.383, 0.137, 8.448], [5.687, 0.768, 6.639], [5.117, 8.088, 10.819], [4.338, 4.58, 11.602], [0.132, 6.107, 10.435], [10.448, 8.305, 9.114], [4.535, 1.003, 9.772], [5.683, 4.057, 10.924], [1.365, 6.654, 7.762], [8.922, 6.267, 8.192], [8.087, 4.747, 10.702], [2.411, 7.91, 10.024], [2.509, 8.99, 6.139], [4.131, 1.174, 16.694], [2.26, 10.498, 5.614], [4.56, 7.722, 13.296], [4.19, 7.248, 8.41], [8.236, 1.189, 9.316], [9.948, 6.637, 5.846], [6.011, 10.142, 7.78], [7.526, 5.428, 6.152], [3.925, 7.287, 10.016], [5.747, 3.474, 6.554], [10.071, 5.097, 18.861], [4.978, 2.168, 7.093], [1.196, 6.808, 12.944], [0.949, 4.314, 12.178], [4.911, 2.234, 8.736], [9.001, 5.64, 6.701], [6.675, 6.454, 12.267], [5.216, 6.1, 6.514], [1.629, 1.094, 8.038], [0.683, 2.717, 11.957], [0.963, 3.523, 8.201], [5.802, 7.856, 12.295], [9.588, 6.978, 9.491], [8.168, 9.386, 13.809], [4.405, 4.58, 14.789], [8.072, 6.124, 11.537], [3.792, 5.838, 10.748], [9.671, 2.536, 12.481], [1.622, 1.718, 12.826], [6.573, 4.87, 8.607], [2.074, 9.091, 7.692], [3.227, 3.592, 15.218], [4.506, 4.86, 13.186], [7.194, 2.609, 12.84], [5.427, 1.15, 11.114], [8.374, 1.575, 12.357], [6.244, 4.941, 7.0], [4.938, 7.596, 7.042], [1.471, 7.997, 8.687], [6.199, 8.6, 7.314], [1.042, 6.544, 6.163], [1.518, 5.007, 5.879], [0.704, 3.779, 6.598], [9.62, 8.779, 20.458], [4.576, 10.083, 20.993], [6.357, 6.387, 22.804], [9.857, 3.864, 22.614], [6.602, 3.853, 20.398], [8.107, 5.272, 23.096], [8.103, 9.151, 24.55], [8.108, 10.351, 20.973], [6.357, 3.862, 22.612], [1.061, 5.05, 20.951], [2.857, 6.386, 22.805], [8.374, 1.346, 17.279], [4.606, 5.272, 23.096], [1.105, 0.024, 23.082], [8.11, 6.712, 24.616], [10.007, 2.229, 18.946], [9.856, 1.143, 22.796], [8.542, 4.882, 16.467], [7.205, 7.4, 17.254], [8.193, 5.024, 20.984], [9.454, 8.52, 13.27], [4.604, 9.152, 24.554], [4.607, 6.711, 24.619], [1.039, 2.49, 20.826], [6.354, 9.115, 22.6], [4.605, 3.898, 24.565], [9.857, 6.389, 22.794], [4.604, 1.456, 24.61], [9.857, 9.118, 22.598], [6.357, 7.861, 24.186], [8.362, 8.995, 17.362], [2.7, 2.234, 19.017], [2.857, 9.112, 22.6], [8.176, 5.898, 18.234], [9.821, 3.709, 20.493], [4.426, 3.68, 17.635], [8.479, 0.41, 13.448], [1.106, 5.272, 23.095], [9.857, 7.86, 24.181], [1.107, 3.898, 24.567], [1.106, 1.455, 24.612], [4.571, 4.506, 20.764], [2.857, 7.861, 24.187], [2.856, 1.139, 22.794], [1.172, 10.23, 20.984], [2.617, 3.758, 20.406], [9.857, 2.605, 24.194], [6.356, 2.605, 24.192], [7.063, 9.881, 18.626], [8.168, 1.173, 19.33], [8.105, 3.898, 24.568], [1.46, 7.458, 17.639], [2.855, 3.862, 22.611], [2.272, 4.844, 18.65], [6.852, 8.943, 12.912], [4.605, 0.023, 23.08], [1.102, 6.711, 24.616], [6.356, 1.139, 22.798], [2.578, 2.625, 16.982], [2.968, 8.836, 20.538], [8.106, 1.456, 24.614], [1.146, 0.929, 19.332], [9.458, 7.584, 18.471], [3.076, 0.82, 10.536], [0.807, 7.708, 20.474], [1.105, 9.151, 24.552], [2.156, 9.256, 16.938], [8.106, 0.026, 23.081], [6.157, 2.007, 19.308], [4.982, 7.852, 19.848], [6.401, 9.102, 20.456], [2.856, 2.605, 24.19], [4.386, 6.022, 15.585], [7.901, 7.803, 20.551], [4.892, 8.026, 15.384], [2.475, 9.765, 18.9], [0.952, 8.75, 13.666], [4.427, 6.287, 18.606], [4.022, 8.141, 17.302], [6.384, 5.504, 19.122], [5.75, 2.264, 17.21], [7.748, 4.087, 14.281], [1.044, 6.374, 19.077], [8.382, 7.35, 10.517], [8.18, 2.486, 20.887], [1.553, 0.749, 17.143], [7.954, 9.245, 15.395], [2.877, 6.841, 19.917], [5.868, 3.82, 15.156], [9.29, 3.088, 17.103], [0.61, 3.225, 16.735], [3.677, 1.509, 12.385], [8.018, 3.697, 18.601], [0.51, 8.893, 15.604], [9.764, 10.138, 18.926], [3.1, 9.012, 15.091], [9.264, 5.846, 12.625]]}, "structure_after_r2SCAN": {"cell_angstrom": [10.5, 10.5, 30.0], "elements": "O O Si O Si O O O O O Si Si O O O O O O O Si O O Si O O O O O Si O O O O Si O Si O Si O O Si O O O Si O O O Si O Si Si Si Si Si O O O O O O O O O Si Si Si Si O Si O Si Hf O O O Hf Hf O O O O O O Hf Hf O O O O O O O O O O O O O O O Hf Hf O O Hf Hf O O Hf Hf O O O Hf O O Hf Hf Hf O Hf O O O O O Hf O O Hf Hf O Hf O O O O Hf Hf O O Hf Hf O O Po O Po Po O O Po Po Ta O O O O O O Ta O Po O O O O O", "tags": "0001001101111000001110110011010100000101011001001011111111001111100000001122122121212221211112212222221121111222212211221121211222112111121211121111111111111111111111111", "positions_angstrom": [[3.497, 2.172, 6.479], [4.709, 10.22, 8.806], [0.591, 2.062, 8.841], [7.412, 2.574, 9.376], [2.102, 1.363, 6.489], [1.678, 7.81, 5.381], [0.703, 2.202, 10.421], [3.26, 3.223, 11.366], [9.574, 1.588, 8.497], [8.402, 0.792, 10.884], [6.872, 3.967, 9.889], [0.258, 5.688, 12.009], [8.409, 2.482, 15.027], [1.025, 2.388, 5.824], [9.637, 4.157, 6.572], [4.038, 8.484, 6.033], [7.383, 0.137, 8.448], [5.687, 0.768, 6.639], [5.09, 8.007, 10.742], [4.236, 4.512, 11.49], [0.095, 6.054, 10.418], [10.448, 8.305, 9.114], [4.522, 0.994, 9.768], [5.621, 4.044, 10.87], [1.365, 6.654, 7.762], [8.922, 6.267, 8.192], [8.052, 4.71, 10.706], [2.385, 7.905, 10.031], [2.509, 8.99, 6.139], [3.832, 0.938, 16.282], [2.26, 10.498, 5.614], [4.444, 7.559, 13.171], [4.19, 7.248, 8.41], [8.236, 1.189, 9.316], [9.948, 6.637, 5.846], [6.011, 10.142, 7.78], [7.526, 5.428, 6.152], [3.872, 7.24, 9.984], [5.747, 3.474, 6.554], [9.721, 4.406, 18.472], [4.978, 2.168, 7.093], [1.137, 6.756, 12.876], [0.887, 4.226, 12.19], [4.911, 2.234, 8.736], [9.001, 5.64, 6.701], [6.651, 6.405, 12.265], [5.216, 6.1, 6.514], [1.629, 1.094, 8.038], [0.623, 2.623, 11.973], [0.963, 3.523, 8.201], [5.71, 7.76, 12.221], [9.582, 6.972, 9.488], [8.005, 9.28, 13.656], [4.196, 4.425, 14.656], [8.048, 6.094, 11.523], [3.693, 5.776, 10.657], [9.637, 2.396, 12.525], [1.592, 1.621, 12.808], [6.573, 4.87, 8.607], [2.074, 9.091, 7.692], [2.999, 3.454, 15.064], [4.352, 4.765, 13.076], [7.121, 2.615, 12.708], [5.401, 1.15, 11.111], [8.278, 1.527, 12.359], [6.244, 4.941, 7.0], [4.938, 7.596, 7.042], [1.471, 7.997, 8.687], [6.199, 8.6, 7.314], [1.042, 6.544, 6.163], [1.518, 5.007, 5.879], [0.704, 3.779, 6.598], [9.394, 8.253, 20.11], [4.223, 9.48, 20.627], [5.967, 5.75, 22.442], [9.467, 3.227, 22.252], [6.177, 3.242, 20.064], [7.716, 4.634, 22.734], [7.712, 8.514, 24.188], [7.747, 9.717, 20.599], [5.966, 3.225, 22.25], [0.665, 4.482, 20.566], [2.466, 5.749, 22.443], [7.957, 1.056, 16.969], [4.216, 4.635, 22.734], [0.715, -0.613, 22.72], [7.719, 6.075, 24.254], [9.641, 1.675, 18.642], [9.465, 0.506, 22.434], [8.25, 4.586, 16.323], [6.912, 6.865, 17.113], [7.83, 4.49, 20.553], [9.294, 8.507, 13.017], [4.214, 8.514, 24.192], [4.216, 6.074, 24.257], [0.716, 1.931, 20.5], [5.963, 8.478, 22.238], [4.214, 3.261, 24.203], [9.466, 5.752, 22.432], [4.214, 0.819, 24.248], [9.466, 8.48, 22.236], [5.967, 7.224, 23.824], [8.107, 8.401, 17.121], [2.453, 1.691, 18.755], [2.466, 8.475, 22.238], [7.797, 5.466, 18.35], [9.481, 3.096, 20.185], [4.19, 3.346, 17.478], [8.251, 0.342, 13.452], [0.715, 4.635, 22.733], [9.466, 7.222, 23.819], [0.717, 3.261, 24.205], [0.715, 0.818, 24.25], [4.2, 3.842, 20.502], [2.466, 7.224, 23.825], [2.465, 0.501, 22.432], [0.544, 9.677, 20.628], [2.284, 3.232, 20.074], [9.466, 1.968, 23.832], [5.966, 1.967, 23.83], [6.696, 9.378, 18.229], [7.798, 0.61, 18.961], [7.714, 3.26, 24.206], [1.339, 6.82, 17.288], [2.464, 3.225, 22.249], [1.894, 4.178, 18.196], [6.664, 8.936, 12.777], [4.214, -0.615, 22.718], [0.711, 6.073, 24.254], [5.965, 0.502, 22.436], [2.28, 2.342, 16.781], [2.696, 8.092, 20.206], [7.715, 0.818, 24.252], [0.834, 0.422, 19.022], [9.375, 6.933, 18.179], [3.058, 0.734, 10.525], [0.578, 7.132, 20.117], [0.714, 8.513, 24.19], [1.865, 8.804, 16.723], [7.716, -0.612, 22.719], [5.791, 1.451, 18.932], [4.584, 7.269, 19.537], [6.033, 8.543, 20.056], [2.466, 1.967, 23.828], [4.231, 5.867, 15.442], [7.586, 7.208, 19.904], [4.657, 7.897, 15.241], [2.062, 9.172, 18.713], [0.771, 8.648, 13.524], [4.076, 5.735, 18.156], [3.764, 7.905, 17.077], [5.866, 4.994, 18.901], [5.478, 1.919, 16.88], [7.548, 4.049, 14.249], [0.684, 5.79, 18.678], [8.36, 7.317, 10.505], [7.797, 1.907, 20.529], [1.297, 0.284, 16.932], [7.749, 8.87, 15.199], [2.568, 6.066, 19.564], [5.644, 3.65, 15.005], [8.987, 2.771, 16.897], [0.299, 2.743, 16.44], [3.63, 1.492, 12.33], [7.539, 3.265, 18.301], [0.239, 8.474, 15.414], [9.373, 9.547, 18.498], [2.824, 8.774, 14.848], [9.223, 5.784, 12.621]]}, "run_times": ["melt and quench of 2 cells with the learned potential PET-MAD, 64 runs (169 atoms): 2,143 to 4,948 s each on 4 vCPUs (AMD EPYC, Intel Xeon).", "r²SCAN relaxation, 128 runs (169 atoms): 543 to 2,041 s each on 16 vCPUs (AMD EPYC, Intel Xeon).", "HSE06 single point, 4 runs (169 atoms): 779 to 1,603 s each on 16 vCPUs (AMD EPYC)."]}